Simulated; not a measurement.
{"material": "Pt₃Sn(111) on S-ended Ti₂SC(0001) (211 MAX structure)", "family": "metal films on ceramics with which they would react", "design": {"metal": "Pt3Sn(111)", "substrate": "Ti2SC(0001):S"}, "interface": "Pt₃Sn(111) on S-ended Ti₂SC(0001) (211 MAX structure)", "metal_structure": "L1₂", "model": "A clean film on a clean face, at 0 K. It is strained to a common cell with at least six of its atoms to a layer, and never to a smaller one or a multiple of that, even where the two lattices match, so it usually meets the face at many different sites. The work of adhesion is the work to part them, or twice the metal's surface energy if that is less. The contact angle follows from it by the Young–Dupré equation.", "method": "r²SCAN+rVV10 with PAW at 450 eV, in the DFT code. The learned potential PET-MAD searched for the face's reconstruction and the film's placing, and DFT relaxed the lowest that it found, with the ceramic's lower half held and the film's outer layers rigid. There is no dipole correction. Each material's crystal and surface energy, and an insulator's band edges, were calculated once beforehand, and aren't among this design's timed runs.", "check_against_measurements": {"summary": "This method failed its check. On 45 pairs that would react, changes in the work of adhesion were 1.3 J/m² from those of liquid drops, mostly read at second hand, where 0.45 was allowed and predicting none gives 0.94. Under half of the large changes had the right sign. The drops' works were divided by 0.78, for temperature. A real drop lies on the products of its reaction, while this film lies on the unreacted crystal. The angle was not scored, and the height and any barrier are unchecked.", "properties": {}}, "warnings": ["This face's ending names its highest atoms, or an ionic crystal's highest cation, which needn't make up its whole outer plane.", "The film is perfectly ordered, and none of its elements is let gather at a face. Its contact angle is only formal."], "work_of_adhesion_J_per_m2": 1.61, "work_to_part_J_per_m2": 1.61, "work_to_part_before_sides_relax_J_per_m2": 1.93, "work_to_part_by_PET_MAD_J_per_m2": 0.9, "given_back_as_sides_relax_J_per_m2": {"film": 0.21, "ceramic": 0.11}, "contact_angle_degrees": 93, "metal_surface_energy_J_per_m2": 1.71, "ceramic_surface_energy_mean_of_both_faces_J_per_m2": 2.76, "first_layer_above_highest_ceramic_atom_angstrom": 2.35, "first_layer_to_nearest_ceramic_atom": {"Pt–S": {"least_angstrom": 2.34, "mean_angstrom": 2.55, "film_atoms": 12, "film_atoms_near_the_least": 9, "near_means_within_angstrom": 0.35}, "Pt–Ti": {"least_angstrom": 4.02, "mean_angstrom": 4.18, "film_atoms": 12, "film_atoms_near_the_least": 10, "near_means_within_angstrom": 0.35}, "Pt–C": {"least_angstrom": 5.2, "mean_angstrom": 5.31, "film_atoms": 12, "film_atoms_near_the_least": 11, "near_means_within_angstrom": 0.35}, "Sn–S": {"least_angstrom": 2.54, "mean_angstrom": 2.74, "film_atoms": 4, "film_atoms_near_the_least": 3, "near_means_within_angstrom": 0.35}, "Sn–Ti": {"least_angstrom": 4.07, "mean_angstrom": 4.16, "film_atoms": 4, "film_atoms_near_the_least": 4, "near_means_within_angstrom": 0.35}, "Sn–C": {"least_angstrom": 5.24, "mean_angstrom": 5.31, "film_atoms": 4, "film_atoms_near_the_least": 4, "near_means_within_angstrom": 0.35}}, "in_the_top_angstrom_of_a_cell_of_the_bare_face": "1 S", "area_angstrom2": 115.0, "film_principal_strains": [0.0159, 0.0159], "angle_as_laid_between_film_shortest_in_plane_bond_and_face_shortest_repeat_degrees": 13.9, "k_mesh": [3, 3, 1], "crystals": ["Ti₂SC is indexed in P63/mmc, with a = 3.195 Å, c = 11.201 Å, as DFT relaxed it. It started from the Crystallography Open Database's entry 9008971, which PET-MAD relaxed first.", "Pt₃Sn is indexed in Pm-3m, with a = 4.010 Å, as DFT relaxed it. It started from the Crystallography Open Database's entry 1523555, which PET-MAD relaxed first."], "structure_relaxed_by_PET_MAD": {"cell_angstrom": [[-3.195, 11.069, 0.0], [-11.184, 2.767, 0.0], [0.0, 0.0, 29.811]], "elements": ["S", "S", "S", "S", "S", "S", "S", "S", "S", "S", "S", "S", "S", "Ti", "Ti", "Ti", "Ti", "Ti", "Ti", "Ti", "Ti", "Ti", "Ti", "Ti", "Ti", "Ti", "C", "C", "C", "C", "C", "C", "C", "C", "C", "C", "C", "C", "C", "Ti", "Ti", "Ti", "Ti", "Ti", "Ti", "Ti", "Ti", "Ti", "Ti", "Ti", "Ti", "Ti", "S", "S", "S", "S", "S", "S", "S", "S", "S", "S", "S", "S", "S", "Ti", "Ti", "Ti", "Ti", "Ti", "Ti", "Ti", "Ti", "Ti", "Ti", "Ti", "Ti", "Ti", "C", "C", "C", "C", "C", "C", "C", "C", "C", "C", "C", "C", "C", "Ti", "Ti", "Ti", "Ti", "Ti", "Ti", "Ti", "Ti", "Ti", "Ti", "Ti", "Ti", "Ti", "Pt", "Pt", "Pt", "Pt", "Pt", "Pt", "Pt", "Pt", "Pt", "Pt", "Pt", "Pt", "Sn", "Sn", "Sn", "Sn", "Pt", "Pt", "Pt", "Pt", "Pt", "Pt", "Pt", "Pt", "Pt", "Pt", "Pt", "Pt", "Sn", "Sn", "Sn", "Sn", "Pt", "Pt", "Pt", "Pt", "Pt", "Pt", "Pt", "Pt", "Pt", "Pt", "Pt", "Pt", "Sn", "Sn", "Sn", "Sn", "Pt", "Pt", "Pt", "Pt", "Pt", "Pt", "Pt", "Pt", "Pt", "Pt", "Pt", "Pt", "Sn", "Sn", "Sn", "Sn"], "positions_angstrom": [[-3.289, 7.426, 14.953], [-11.194, 10.144, 14.923], [-7.969, 10.218, 14.955], [-1.521, 4.624, 15.0], [-9.522, 7.32, 14.971], [-6.402, 7.37, 14.896], [-11.169, 4.604, 14.83], [-8.001, 4.538, 14.968], [-4.783, 4.623, 14.919], [-12.843, 12.896, 14.936], [-6.443, 1.787, 14.948], [-3.134, 1.9, 14.955], [-4.798, 10.196, 14.94], [-4.8, 6.458, 13.37], [-12.792, 9.222, 13.42], [-9.573, 9.218, 13.418], [-3.172, 3.706, 13.404], [-11.155, 6.467, 13.373], [-7.981, 6.43, 13.384], [-1.599, 0.933, 13.352], [-9.578, 3.665, 13.358], [-6.395, 3.668, 13.409], [-3.222, 9.232, 13.376], [-11.21, 11.977, 13.376], [-7.986, 12.016, 13.4], [-6.392, 9.252, 13.393], [-12.794, 11.059, 12.167], [-9.584, 11.065, 12.18], [-6.398, 11.079, 12.165], [-11.176, 8.314, 12.185], [-7.986, 8.301, 12.179], [-4.805, 8.306, 12.158], [-9.575, 5.529, 12.155], [-6.389, 5.52, 12.167], [-3.189, 5.539, 12.178], [-7.981, 2.753, 12.162], [-4.783, 2.777, 12.18], [-1.588, 2.783, 12.16], [-3.198, 11.068, 12.143], [-3.194, 7.379, 11.068], [-11.182, 10.143, 11.074], [-7.994, 10.152, 11.076], [-1.592, 4.621, 11.074], [-9.578, 7.387, 11.072], [-6.394, 7.383, 11.065], [-11.179, 4.618, 11.053], [-7.982, 4.606, 11.065], [-4.791, 4.61, 11.069], [-12.785, 12.907, 11.059], [-6.388, 1.842, 11.072], [-3.196, 1.856, 11.068], [-4.799, 10.15, 11.058], [-4.793, 6.457, 9.363], [-12.782, 9.224, 9.363], [-9.586, 9.224, 9.363], [-3.195, 3.69, 9.363], [-11.184, 6.457, 9.363], [-7.989, 6.457, 9.363], [-1.598, 0.922, 9.363], [-9.586, 3.69, 9.363], [-6.391, 3.69, 9.363], [-3.195, 9.224, 9.363], [-11.184, 11.992, 9.363], [-7.989, 11.992, 9.363], [-6.391, 9.224, 9.363], [-3.195, 7.38, 7.686], [-11.184, 10.147, 7.686], [-7.988, 10.147, 7.686], [-1.598, 4.612, 7.686], [-9.586, 7.38, 7.686], [-6.391, 7.38, 7.686], [-11.184, 4.612, 7.686], [-7.988, 4.612, 7.686], [-4.793, 4.612, 7.686], [-12.782, 12.914, 7.686], [-6.391, 1.845, 7.686], [-3.195, 1.845, 7.686], [-4.793, 10.147, 7.686], [-12.782, 11.07, 6.503], [-9.586, 11.07, 6.503], [-6.391, 11.07, 6.503], [-11.184, 8.302, 6.503], [-7.989, 8.302, 6.503], [-4.793, 8.302, 6.503], [-9.586, 5.535, 6.503], [-6.391, 5.535, 6.503], [-3.195, 5.535, 6.503], [-7.989, 2.768, 6.503], [-4.793, 2.768, 6.503], [-1.598, 2.768, 6.503], [-0.0, 0.0, 6.503], [-4.794, 6.458, 5.5], [-12.782, 9.225, 5.5], [-9.587, 9.225, 5.5], [-3.196, 3.69, 5.5], [-11.184, 6.458, 5.5], [-7.989, 6.458, 5.5], [-1.598, 0.923, 5.5], [-9.587, 3.69, 5.5], [-6.391, 3.69, 5.5], [-3.196, 9.225, 5.5], [-11.184, 11.992, 5.5], [-7.989, 11.992, 5.5], [-6.391, 9.225, 5.5], [-11.397, 15.122, 17.339], [-17.17, 15.915, 17.297], [-13.101, 20.572, 17.636], [-18.279, 21.582, 17.318], [-13.041, 12.846, 17.309], [-18.832, 13.685, 17.256], [-15.12, 18.446, 17.327], [-20.476, 19.709, 17.559], [-10.223, 12.413, 17.299], [-16.019, 13.283, 17.33], [-12.39, 17.938, 17.295], [-17.75, 18.889, 17.615], [-14.176, 15.577, 17.436], [-19.639, 17.044, 17.549], [-15.652, 21.202, 17.511], [-21.245, 22.268, 17.499], [-13.744, 17.162, 19.65], [-19.352, 18.587, 19.828], [-12.03, 11.669, 19.694], [-17.719, 13.032, 19.717], [-15.736, 15.055, 19.62], [-10.154, 13.795, 19.723], [-17.281, 20.657, 19.762], [-11.718, 19.223, 19.722], [-12.913, 14.417, 19.672], [-18.527, 15.748, 19.724], [-14.604, 19.839, 19.776], [-19.985, 21.432, 19.722], [-16.504, 17.745, 19.664], [-10.987, 16.559, 19.642], [-14.814, 12.328, 19.58], [-9.291, 11.034, 19.683], [-14.521, 13.95, 21.996], [-20.113, 15.334, 21.996], [-16.119, 19.485, 21.996], [-21.711, 20.868, 21.996], [-12.524, 16.026, 21.996], [-18.116, 17.409, 21.996], [-14.122, 21.56, 21.996], [-19.714, 22.944, 21.996], [-15.32, 16.718, 21.996], [-20.912, 18.101, 21.996], [-16.918, 22.252, 21.996], [-22.51, 23.636, 21.996], [-11.725, 13.258, 21.996], [-17.317, 14.642, 21.996], [-13.323, 18.793, 21.996], [-18.915, 20.177, 21.996], [-11.326, 14.873, 24.311], [-16.918, 16.256, 24.311], [-12.923, 20.407, 24.311], [-18.515, 21.791, 24.311], [-13.323, 12.797, 24.311], [-18.915, 14.181, 24.311], [-14.92, 18.332, 24.311], [-20.512, 19.716, 24.311], [-10.527, 12.105, 24.311], [-16.119, 13.489, 24.311], [-12.124, 17.64, 24.311], [-17.716, 19.024, 24.311], [-14.122, 15.564, 24.311], [-19.714, 16.948, 24.311], [-15.719, 21.099, 24.311], [-21.311, 22.483, 24.311]]}, "structure_relaxed_by_DFT": {"cell_angstrom": [[-3.195, 11.069, 0.0], [-11.184, 2.767, 0.0], [0.0, 0.0, 29.811]], "elements": ["S", "S", "S", "S", "S", "S", "S", "S", "S", "S", "S", "S", "S", "Ti", "Ti", "Ti", "Ti", "Ti", "Ti", "Ti", "Ti", "Ti", "Ti", "Ti", "Ti", "Ti", "C", "C", "C", "C", "C", "C", "C", "C", "C", "C", "C", "C", "C", "Ti", "Ti", "Ti", "Ti", "Ti", "Ti", "Ti", "Ti", "Ti", "Ti", "Ti", "Ti", "Ti", "S", "S", "S", "S", "S", "S", "S", "S", "S", "S", "S", "S", "S", "Ti", "Ti", "Ti", "Ti", "Ti", "Ti", "Ti", "Ti", "Ti", "Ti", "Ti", "Ti", "Ti", "C", "C", "C", "C", "C", "C", "C", "C", "C", "C", "C", "C", "C", "Ti", "Ti", "Ti", "Ti", "Ti", "Ti", "Ti", "Ti", "Ti", "Ti", "Ti", "Ti", "Ti", "Pt", "Pt", "Pt", "Pt", "Pt", "Pt", "Pt", "Pt", "Pt", "Pt", "Pt", "Pt", "Sn", "Sn", "Sn", "Sn", "Pt", "Pt", "Pt", "Pt", "Pt", "Pt", "Pt", "Pt", "Pt", "Pt", "Pt", "Pt", "Sn", "Sn", "Sn", "Sn", "Pt", "Pt", "Pt", "Pt", "Pt", "Pt", "Pt", "Pt", "Pt", "Pt", "Pt", "Pt", "Sn", "Sn", "Sn", "Sn", "Pt", "Pt", "Pt", "Pt", "Pt", "Pt", "Pt", "Pt", "Pt", "Pt", "Pt", "Pt", "Sn", "Sn", "Sn", "Sn"], "positions_angstrom": [[-3.298, 7.423, 14.918], [-11.188, 10.146, 14.88], [-7.976, 10.228, 14.932], [-1.528, 4.611, 14.968], [-9.525, 7.323, 14.922], [-6.4, 7.351, 14.849], [-11.164, 4.604, 14.765], [-7.993, 4.55, 14.942], [-4.771, 4.617, 14.885], [-12.838, 12.896, 14.897], [-6.446, 1.776, 14.92], [-3.128, 1.896, 14.904], [-4.79, 10.198, 14.908], [-4.795, 6.452, 13.33], [-12.792, 9.219, 13.391], [-9.576, 9.212, 13.38], [-3.182, 3.699, 13.357], [-11.162, 6.469, 13.337], [-7.984, 6.437, 13.342], [-1.602, 0.927, 13.317], [-9.569, 3.666, 13.327], [-6.391, 3.675, 13.378], [-3.216, 9.227, 13.339], [-11.208, 11.979, 13.346], [-7.984, 12.012, 13.364], [-6.388, 9.24, 13.371], [-12.795, 11.058, 12.168], [-9.587, 11.063, 12.177], [-6.401, 11.074, 12.161], [-11.177, 8.315, 12.178], [-7.987, 8.303, 12.177], [-4.807, 8.305, 12.156], [-9.577, 5.528, 12.149], [-6.389, 5.518, 12.162], [-3.19, 5.538, 12.171], [-7.981, 2.752, 12.158], [-4.788, 2.772, 12.178], [-1.588, 2.78, 12.152], [-3.198, 11.067, 12.142], [-3.199, 7.376, 11.067], [-11.185, 10.143, 11.074], [-7.992, 10.147, 11.08], [-1.594, 4.619, 11.073], [-9.581, 7.383, 11.069], [-6.395, 7.378, 11.061], [-11.18, 4.614, 11.048], [-7.982, 4.604, 11.064], [-4.791, 4.608, 11.064], [-12.783, 12.904, 11.06], [-6.387, 1.84, 11.074], [-3.197, 1.853, 11.066], [-4.8, 10.148, 11.06], [-4.793, 6.457, 9.363], [-12.782, 9.224, 9.363], [-9.586, 9.224, 9.363], [-3.195, 3.69, 9.363], [-11.184, 6.457, 9.363], [-7.989, 6.457, 9.363], [-1.598, 0.922, 9.363], [-9.586, 3.69, 9.363], [-6.391, 3.69, 9.363], [-3.195, 9.224, 9.363], [-11.184, 11.992, 9.363], [-7.989, 11.992, 9.363], [-6.391, 9.224, 9.363], [-3.195, 7.38, 7.686], [-11.184, 10.147, 7.686], [-7.988, 10.147, 7.686], [-1.598, 4.612, 7.686], [-9.586, 7.38, 7.686], [-6.391, 7.38, 7.686], [-11.184, 4.612, 7.686], [-7.988, 4.612, 7.686], [-4.793, 4.612, 7.686], [-12.782, 12.914, 7.686], [-6.391, 1.845, 7.686], [-3.195, 1.845, 7.686], [-4.793, 10.147, 7.686], [-12.782, 11.07, 6.503], [-9.586, 11.07, 6.503], [-6.391, 11.07, 6.503], [-11.184, 8.302, 6.503], [-7.989, 8.302, 6.503], [-4.793, 8.302, 6.503], [-9.586, 5.535, 6.503], [-6.391, 5.535, 6.503], [-3.195, 5.535, 6.503], [-7.989, 2.768, 6.503], [-4.793, 2.768, 6.503], [-1.598, 2.768, 6.503], [0.0, 0.0, 6.503], [-4.794, 6.458, 5.5], [-12.782, 9.225, 5.5], [-9.587, 9.225, 5.5], [-3.196, 3.69, 5.5], [-11.184, 6.458, 5.5], [-7.989, 6.458, 5.5], [-1.598, 0.923, 5.5], [-9.587, 3.69, 5.5], [-6.391, 3.69, 5.5], [-3.196, 9.225, 5.5], [-11.184, 11.992, 5.5], [-7.989, 11.992, 5.5], [-6.391, 9.225, 5.5], [-11.42, 15.118, 17.26], [-17.146, 15.913, 17.211], [-13.106, 20.582, 17.506], [-18.353, 21.629, 17.284], [-13.052, 12.858, 17.227], [-18.816, 13.69, 17.213], [-15.104, 18.404, 17.249], [-20.488, 19.667, 17.5], [-10.251, 12.434, 17.25], [-16.001, 13.319, 17.255], [-12.376, 17.964, 17.226], [-17.719, 18.954, 17.509], [-14.185, 15.608, 17.3], [-19.608, 17.054, 17.381], [-15.686, 21.198, 17.356], [-21.218, 22.259, 17.331], [-13.74, 17.166, 19.557], [-19.302, 18.568, 19.711], [-12.014, 11.671, 19.56], [-17.679, 13.04, 19.622], [-15.728, 15.097, 19.528], [-10.16, 13.825, 19.617], [-17.281, 20.694, 19.659], [-11.708, 19.242, 19.607], [-12.93, 14.418, 19.572], [-18.553, 15.729, 19.591], [-14.597, 19.848, 19.65], [-20.019, 21.414, 19.614], [-16.519, 17.772, 19.587], [-10.989, 16.554, 19.582], [-14.834, 12.347, 19.536], [-9.3, 11.011, 19.595], [-14.51, 13.96, 21.877], [-20.102, 15.344, 21.877], [-16.108, 19.495, 21.877], [-21.7, 20.878, 21.877], [-12.513, 16.036, 21.877], [-18.105, 17.419, 21.877], [-14.111, 21.57, 21.877], [-19.703, 22.954, 21.877], [-15.309, 16.728, 21.877], [-20.901, 18.111, 21.877], [-16.907, 22.262, 21.877], [-22.499, 23.646, 21.877], [-11.714, 13.268, 21.877], [-17.306, 14.652, 21.877], [-13.312, 18.803, 21.877], [-18.904, 20.187, 21.877], [-11.315, 14.883, 24.192], [-16.907, 16.266, 24.192], [-12.912, 20.417, 24.192], [-18.504, 21.801, 24.192], [-13.312, 12.807, 24.192], [-18.904, 14.191, 24.192], [-14.91, 18.342, 24.192], [-20.502, 19.726, 24.192], [-10.516, 12.115, 24.192], [-16.108, 13.499, 24.192], [-12.114, 17.65, 24.192], [-17.706, 19.034, 24.192], [-14.111, 15.574, 24.192], [-19.703, 16.958, 24.192], [-15.708, 21.109, 24.192], [-21.3, 22.493, 24.192]]}, "notes_on_the_results": {"warnings": ["By PET-MAD's energies of known phases, these two would react, by 0.10 eV an atom. This is their contact before any new phase has grown."]}, "run_times": ["search of a film's placings with PET-MAD (168 atoms): 111 s on 16 vCPUs (Intel Xeon).", "r²SCAN+rVV10 relaxation of a slab, 5 runs (64 to 168 atoms): 49 to 740 s each on 16 vCPUs (AMD EPYC, Intel Xeon)."]}